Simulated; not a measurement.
{"formula": "CsTl2LaBr6", "space_group": "R3", "property": "effective masses", "method": {"name": "r²SCAN+rVV10 without spin–orbit coupling or phonons, as the bare bands' conductivity masses, averaged over each edge's carriers at 300 K", "program": "The DFT code and BoltzTraP2 26.3.1"}, "notes": ["A carrier's mass is the harmonic mean over directions.", "The distance to the next band is the least at one k-point, among the states within 0.1 eV of the edge.", "A density-of-states mass gives the effective density of states at 300 K, and can lie under the conductivity mass where a band isn't parabolic.", "Spin–orbit coupling on its heavy atoms can change the masses markedly.", "Values are capped at 50 mₑ. A heavier mass is only rough, and the interpolation's noise can make it far too light.", "Coordinates of k are in the reciprocal axes of the conventional cell.", "The remaining notes are on the crystal's structure and ground state.", "Without spin–orbit coupling, the gap in r²SCAN+rVV10 of a halide of Tl or Pb is typically about 10% too narrow.", "With spin–orbit coupling a gap in r²SCAN+rVV10 is usually too narrow, so it needn't be nearer the real one than the gap without."], "caution": "Some of these results are doubtful; see the notes after them.", "values": {"electron_mass_mₑ": "over 50", "electron_masses_by_direction_mₑ": {"in the ab plane": "over 50", "along c": "over 50"}, "electron_density_of_states_mass_mₑ": 28, "effective_density_of_conduction_states_at_300_K_per_cm3": 3.6e+21, "conduction_bottom_at": "near k = (0.47, −0.27, 1.33)", "distance_to_the_next_conduction_band_eV": 0.04, "hole_mass_mₑ": 1.6, "hole_masses_by_direction_mₑ": {"in the ab plane": 1.4, "along c": 2.2}, "hole_density_of_states_mass_mₑ": 1.4, "effective_density_of_valence_states_at_300_K_per_cm3": 4.2e+19, "valence_top_at": "Γ", "distance_to_the_next_valence_band_eV": 0.5}, "structure": {"cell": {"a": 8.372, "c": 20.338}, "sites": [["Cs", "3a", 0, 0, 0], ["Tl", "3a", 0, 0, 0.2158], ["Tl", "3a", 0, 0, 0.7398], ["La", "3a", 0, 0, 0.5276], ["Br", "9b", 0.0543, 0.7056, 0.1198], ["Br", "9b", 0.0905, 0.3781, 0.2893]], "relaxed_in": "r²SCAN+rVV10", "starting_structure": "a calculated one from the Alexandria database"}, "ground_state": {"method": "r²SCAN+rVV10", "program": "dft", "energy_above_hull_meV_per_atom": 84, "magnetic_order": "none"}, "notes_on_the_results": {"notes": ["Electrons, whose edge lies at a point near k = (0.47, −0.27, 1.33): 110 mₑ in the ab plane and 92 along c, with a harmonic mean of 100. Their density-of-states mass, with all bands and valleys, is 27.6 mₑ. At the edge's own wavevector, the next band lies 0.06 eV higher. Among the states within 0.1 eV of the edge, that vertical distance falls to about 0.04 eV.", "HSE06 puts the conduction bottom at zone-boundary point k = (0.5, 0, 0.5), so the electrons' masses may differ from these.", "The remaining notes are on the crystal's structure and ground state.", "The crystal's relaxation moved far from the starting structure."], "on_the_method": {"known_error": "We have no test on bands as narrow as its electrons', whose masses depend strongly on the functional, and whose real carriers often hop as small polarons."}}, "run_times": {"this_property": ["r²SCAN+rVV10 single point with band energies, 2 runs (10 atoms, 3×3×3 k-mesh): 8 s (bands at 1 k-point) and 17 s (bands at 23 k-points) on 4 vCPUs (Intel Xeon).", "r²SCAN+rVV10 single point with band energies, 4 runs (10 atoms, 3×3×3 k-mesh): from 9 s (bands at 38 k-points) to 29 s (bands at 320 k-points) on 16 vCPUs (Intel Xeon), summing to 78 s.", "BoltzTraP2, band interpolation and Boltzmann transport (10 atoms, 10 bands, 143 irreducible k-points): 4 s on 4 vCPUs (Intel Xeon).", "Together these used 23 vCPU-minutes."]}}